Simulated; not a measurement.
{"formula": "Na3Y2CrO6", "space_group": "C2/m", "property": "orbital make-up of the electronic states", "method": {"name": "r²SCAN+U (U = 1 eV on Cr), with Löwdin's projections of the states", "program": "our DFT code", "known_error": "In our tests on eleven compounds of Cr to Ni, VASP's U, which acts on other orbitals than our DFT code's, gave the d states 1 to 9 points more of the valence edge, in one made the lowest empty state another band's, and moved the d states' centre up by up to 0.4 eV and the anion's p down by up to 0.6 in the five where those were compared, while another choice of orbitals often changes a share by 10 to 60% of itself."}, "notes": ["Our DFT code projects the states on free atoms' orbitals, made orthogonal by Löwdin's method, and our own script averages over energy, so counts and shares are approximate.", "A shell's centre is the mean energy of the middle 80% of its filled states, over all its element's atoms, and its marks are the means around their 10% and 90% points. Its count includes its share of the bonds, so a formally empty shell has one too.", "What a shell has below the lowest energy that is counted, as in the 2s bands of N, O and F, is left out, so its count can be short.", "Energies are from the valence-band top, and states are counted down to −12 eV. A shell may have gaps between its marks, so its centre is a mean and needn't be a level. Weight in a distant band can pull a mark far out, and the centre too.", "The U lowers the filled states of the shell that it acts on and raises the empty ones, so these figures depend on its size.", "The shares of the highest filled and the lowest empty state are means over any states that are degenerate with them. Those within 0.3 eV can differ, since a flatter band nearby can outweigh that state.", "The rest of the states lies in shells that aren't named, such as most elements' outer s, or in no orbital, as between the atoms. Most metals' empty p shells aren't projected on, so their neighbours' counts and shares take in part of that weight.", "The d shell of Y is wide enough to take in part of the neighbours' states, so its weight in the filled states can be too high.", "The remaining notes are on the crystal's structure and ground state.", "In our tests on oxides, the gap in r²SCAN with a U missed measured ones by 0.5 eV on average, and was about as often too wide as too narrow.", "r²SCAN+U can choose the wrong magnetic order, or give one to a crystal that really has none."], "caution": "The crystal's structure or ground state is in some doubt; see the notes after the results.", "structure": {"cell": {"a": 5.647, "b": 9.8, "c": 5.763, "beta": 108.69}, "sites": [["Na", "2a", 0, 0, 0], ["Na", "4g", 0, 0.3445, 0], ["Y", "4h", 0, 0.1671, 0.5], ["Cr", "2d", 0, 0.5, 0.5], ["O", "4i", 0.2589, 0, 0.705], ["O", "8j", 0.2224, 0.3462, 0.7092]], "relaxed_in": "r²SCAN+U (U = 1 eV on Cr)", "starting_structure": "a calculated one from the Alexandria database"}, "values": {"filled_shells": {"Y 4d": {"electrons_per_atom": 1.3, "centre_eV": -2.92, "lower_mark_eV": -4.0, "upper_mark_eV": -1.7}, "Cr 3d": {"electrons_per_atom": 4.1, "centre_eV": -1.84, "lower_mark_eV": -3.8, "upper_mark_eV": -0.1}, "O 2p": {"electrons_per_atom": 5.1, "centre_eV": -2.31, "lower_mark_eV": -3.7, "upper_mark_eV": -1.1}}, "shares_within_0.3_eV_of_the_valence_band_top_percent": {"Cr 3d": 57, "O 2p": 37, "Y 4d": 2, "the rest": 4}, "shares_within_0.3_eV_of_the_conduction_band_bottom_percent": {"Cr 3d": 64, "O 2p": 19, "Y 4d": 6, "the rest": 11}, "shares_of_the_highest_filled_state_percent": {"Cr 3d": 52, "O 2p": 44, "Y 4d": 1, "the rest": 3}, "shares_of_the_lowest_empty_state_percent": {"Cr 3d": 64, "O 2p": 15, "Y 4d": 6, "the rest": 15}, "other_spins_edge_below_the_valence_band_top_eV": 0.99, "other_spins_edge_above_the_conduction_band_bottom_eV": 0.5, "top_and_bottom_have_opposite_spins": false}, "ground_state": {"method": "r²SCAN+U", "program": "our DFT code", "energy_above_hull_meV_per_atom": 63, "magnetic_order": "ferromagnetic", "kind_of_order_is_decided_in_this_method": false}, "notes_on_the_results": {"notes": ["The remaining notes are on the crystal's structure and ground state.", "The magnetic order is undecided, since the lowest states are too close to rank with confidence.", "The gap depends on the order: in r²SCAN+U and on the same k-points, another state, with opposed spins and no net moment, has a gap that is 0.20 eV wider."]}, "run_times": {"this_property": ["Our DFT code, r²SCAN+U single point with density of states (12 atoms, 180 k-points, 1,440-point k-mesh for the density of states, spin-polarised): 91 s on 16 vCPUs (Intel Xeon)."]}}